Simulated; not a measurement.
{"formula": "Sc5SiS4", "space_group": "I4/m", "property": "surface energy and work function", "of": {"face": "(1 0 0)", "terminations": ["ScS, with ScSi at 0.82 Å beneath it as cut", "ScS, with ScS at 0.82 Å, ScS at 1.67 Å and ScSi at 2.50 Å beneath it as cut"]}, "method": {"name": "r²SCAN on a slab", "program": "dft", "known_error": "In our r²SCAN tests, work functions were 0.2 eV too low on average and up to 0.7 (37 faces of 16 crystals), and five elements' mean surface energies within 21% of measurement; compounds' are untested."}, "notes": ["The surface stress is rough: in our test on one face of a metal, it went from 0.8 to 1.9 N/m with the mesh and the thickness.", "The cut breaks 16.0 Sc–S (2.62 to 2.66 Å) and 2.3 Sc–Si (2.60 Å) bonds per nm², for the two new faces together.", "The slab's two sides differ, so its energy and stress are their means, and any pair of numbers is in the order of the terminations.", "The slab is bare and stoichiometric. A learned potential (PET-OMat) chose its cut and starting positions, from which r²SCAN relaxed it, with its middle held. A reconstruction may have been missed, and no other thickness was tried."], "structure": {"cell": {"a": 8.34, "c": 5.26}, "sites": [["Sc", "2a", 0, 0, 0], ["Sc", "8h", 0.2035, 0.4022, 0], ["Si", "2b", 0, 0, 0.5], ["S", "8h", 0.0995, 0.6981, 0]], "relaxed_in": "r²SCAN", "starting_structure": "a calculated one from the Alexandria database", "slab": {"atoms": 30, "thickness_A": 12.5, "surface_cell": {"a": 5.26, "b": 8.34, "gamma": 90.0}}}, "values": {"mean_surface_energy_J_per_m2": 0.93, "work_function_eV": [3.24, 2.64], "mean_tensile_surface_stress_averaged_over_directions_N_per_m": 1.2, "outer_atoms_move_out_from_slab_middle_A": [{"S": 0.03, "Sc": -0.17}, {"Sc": -0.15, "S": 0.11}]}, "ground_state": {"method": "r²SCAN", "program": "dft", "energy_above_hull_meV_per_atom": 2, "magnetic_order": "none"}, "notes_on_the_results": {"notes": ["Another cut of this face gives 0.99 J/m², as the mean of its two sides."]}, "run_times": {"this_property": ["The learned potential PET-OMat, first guess at the structure, which DFT may not use (10 atoms): 8 s on 4 vCPUs (AMD EPYC).", "The learned potential PET-OMat, screening and relaxations of candidate slabs, 3 runs (at most 112 atoms): from 31 s (1 face) to 2.6 min (14 faces) on 16 vCPUs (AMD EPYC), summing to 4.2 min.", "r²SCAN relaxation in a fixed cell, 4 runs (cell with vacuum): from 17 s (40 atoms, 25 k-points, 4 steps) to 84 s (60 atoms, 21 k-points, 5 steps) on 16 vCPUs (AMD EPYC), summing to 2.9 min.", "r²SCAN single point, 8 runs: from 12 s (10 atoms, 11×11×11 k-mesh) to 1.7 min (60 atoms, 44 k-points, cell with vacuum) on 16 vCPUs (AMD EPYC), summing to 5.6 min.", "Together these used 3.4 vCPU-hours.", "These runs were for 4 cuts of its faces together."]}}